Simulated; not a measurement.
{"formula": "NaSrNb2O6F", "space_group": "I-4m2", "property": "spin–orbit splittings at the band edges", "method": {"name": "r²SCAN with spin–orbit coupling", "program": "dft", "known_error": "In our tests on 11 semiconductors with no atom heavier than tellurium, r²SCAN's split-off energies were typically 5% under the measured ones (in Carrier and Wei, arXiv:cond-mat/0403409), while its gaps are usually too narrow, and its spin splittings have had only one test against measurement (Sakano et al., arXiv:1205.3005)."}, "notes": ["The bands, and so the gap, were made self-consistent with spin–orbit coupling, with no atom moved.", "Coordinates of k are in the reciprocal axes of the conventional cell.", "The remaining notes are on the crystal's structure and ground state.", "The gap in r²SCAN is typically 20 to 30% too narrow, by our tests."], "structure": {"cell": {"a": 3.845, "c": 21.86}, "sites": [["Na", "2a", 0, 0, 0], ["Sr", "2c", 0, 0.5, 0.25], ["Nb", "4f", 0, 0.5, 0.6401], ["O", "4e", 0, 0, 0.1627], ["O", "4e", 0, 0, 0.3363], ["O", "4f", 0, 0.5, 0.5593], ["F", "2d", 0, 0.5, 0.75]], "relaxed_in": "r²SCAN", "starting_structure": "a calculated one from the Alexandria database"}, "values": {"r²SCAN_gap_without_the_coupling_eV": 2.38, "r²SCAN_gap_with_the_coupling_eV": 2.38, "valence_top_at": "zone-boundary point k = (0.5, 0.5, 0.5)", "conduction_bottom_at": "Γ", "valence_spin_splitting_meV": 0, "conduction_spin_splitting_meV": 0, "conduction_spin_splitting_coefficient_α_eV_Å": "under 0.05"}, "ground_state": {"method": "r²SCAN", "program": "dft", "energy_above_hull_meV_per_atom": 16, "magnetic_order": "none"}, "notes_on_the_results": {"notes": ["Without the coupling, neither edge is a threefold level that lies clear of the other bands, so no split-off energy is given.", "Spins at the valence edge: the band's two branches lie within 1 meV of each other. The edge is a valley away from the k-points at which time reversal makes them meet, so it has no linear coefficient.", "Spins at the conduction edge: the band's two branches lie within 1 meV of each other. Near Γ they have no splitting that is linear in k, or one with a coefficient under 0.05 eV Å."]}, "run_times": {"this_property": ["r²SCAN+SOC single point with band energies (11 atoms, 72 k-points, with a search for the band edges over many further k-points): 33 s on 16 vCPUs (Intel Xeon)."]}}